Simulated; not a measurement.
{"formula": "Sr3CoNbO7", "space_group": "Aea2", "property": "band gap", "method": {"name": "HSE06, without phonons or spin–orbit coupling", "program": "dft", "known_error": "In our tests on 44 magnetic insulators of 3d metals, HSE06 missed the measured gap, mostly an edge of absorption, by 0.7 eV on average, and was usually too wide."}, "notes": ["Coordinates of k are in the reciprocal axes of the conventional cell.", "The remaining notes are on the crystal's structure and ground state.", "r²SCAN+U can choose the wrong magnetic order, or give one to a crystal that really has none."], "caution": "The crystal's structure or ground state is in some doubt; see the notes after the results.", "values": {"band_gap_eV": 1.76, "gap_type": "indirect", "valence_top_at": "zone-boundary point k = (0, 0.5, 0.5)", "conduction_bottom_at": "Γ", "least_direct_gap_eV": 2.41, "least_direct_gap_at": "Γ", "sizes_of_the_largest_moments_within_atomic_spheres_μB": {"Co": 2.94, "O": 0.14}}, "structure": {"cell": {"a": 5.495, "b": 5.494, "c": 21.449}, "sites": [["Sr", "4a", 0, 0, 0], ["Sr", "4a", 0, 0, 0.1644], ["Sr", "4a", 0, 0, 0.3742], ["Co", "4a", 0, 0, 0.5765], ["Nb", "4a", 0, 0, 0.7762], ["O", "4a", 0, 0, 0.4833], ["O", "4a", 0, 0, 0.6882], ["O", "4a", 0, 0, 0.8724], ["O", "8b", 0.2378, 0.2399, 0.5852], ["O", "8b", 0.1956, 0.1956, 0.2791]], "relaxed_in": "r²SCAN+U (U = 2.3 eV on Co)", "starting_structure": "a calculated one from the Alexandria database"}, "ground_state": {"method": "r²SCAN+U", "program": "dft", "energy_above_hull_meV_per_atom": 32, "band_gap_eV": 0.8, "magnetic_order": "antiferromagnetic", "kind_of_order_is_decided_in_this_method": false}, "notes_on_the_results": {"notes": ["The remaining notes are on the crystal's structure and ground state.", "The crystal's relaxation moved far from the starting structure.", "An estimate puts this formula's other structure higher. It rests on a stored DFT result in the DFT code's r²SCAN+U."]}, "run_times": {"this_property": ["HSE06 single point with band energies (24 atoms, 36 k-points, bands at 3 k-points, spin-polarised): 2.2 min on 16 vCPUs (Intel Xeon)."]}}